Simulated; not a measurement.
{"formula": "La2CuZn5", "space_group": "Cmcm", "property": "plasma frequency and Fermi velocity", "method": {"name": "r²SCAN", "program": "The DFT code and BoltzTraP2 26.3.1", "known_error": "In our tests on 28 metals, its plasma frequencies missed the measured ones by 13% in the median and were mostly too high, most of all in the magnets Fe and FeSn, at 1.7 and 2.6 times the measured."}, "notes": ["BoltzTraP2 interpolated the bands from 2016 irreducible k-points. The sums over the Fermi surface are at 300 K, without spin–orbit coupling. The plasma frequency is Drude's, unscreened. All electrons are taken to have one mean free path λ, which isn't calculated. Correlations that make electrons heavier are left out."], "values": {"plasma_frequency_eV": 3.22, "rms_fermi_velocity_1e5_m_per_s": 3.29, "resistivity_times_mean_free_path_1e-16_ohm_m2": 16.8, "lowest_plasma_frequency_eV": 2.47, "highest_plasma_frequency_eV": 3.78, "resistivity_times_mean_free_path_along_best_axis_1e-16_ohm_m2": 12.2, "resistivity_times_mean_free_path_along_worst_axis_1e-16_ohm_m2": 27.0}, "structure": {"cell": {"a": 4.399, "b": 16.382, "c": 8.972}, "sites": [["La", "4a", 0, 0, 0], ["La", "4c", 0, 0.2012, 0.25], ["Cu", "4c", 0, 0.558, 0.25], ["Zn", "4c", 0, 0.4055, 0.25], ["Zn", "8f", 0, 0.1841, 0.6097], ["Zn", "8f", 0, 0.3494, 0.5191]], "relaxed_in": "r²SCAN", "starting_structure": "a calculated one from the Alexandria database"}, "ground_state": {"method": "r²SCAN", "program": "dft", "energy_above_hull_meV_per_atom": 49, "magnetic_order": "none"}, "notes_on_the_results": {"notes": ["The plasma frequency is 3.78 eV along a, 3.26 along c and 2.47 along b, with a root mean square of 3.22. On their own k-mesh, these sums have 0.74 states per eV and atom at the Fermi level.", "The resistivity times λ is 12.2 × 10⁻¹⁶ Ω m² along a, 16.8 along c and 27.0 along b, with a harmonic mean of 16.8."]}, "run_times": {"this_property": ["r²SCAN single point with band energies, 10 runs (16 atoms, 160 k-points): from 15 s (bands at 64 k-points) to 84 s (bands at 1,008 k-points) on 16 vCPUs, summing to 8.0 min.", "BoltzTraP2, band interpolation and Boltzmann transport, 5 runs (16 atoms, 10 bands): from 4 s (64 irreducible k-points) to 30 s (2,016 irreducible k-points) on 4 vCPUs (AMD EPYC), summing to 48 s.", "Together these used 2.2 vCPU-hours."]}}